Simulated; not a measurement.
{"formula": "LaTa2Co9", "space_group": "R-3m", "property": "relaxed structure and formation energy", "method": {"name": "r²SCAN", "program": "dft", "known_error": "On magnetic metals in our tests, it missed measured formation enthalpies by 0.08 eV per atom and volumes by 2% on average. Its competing phases and elements may have used any of our builds. Put on one zero, their energies agreed within 0.13 meV per atom in nine of ten, but about one magnetic run in fifty ended in another state."}, "notes": ["A learned potential took the relaxation's first steps, and DFT finished it. No distortion of lower symmetry was looked for, except any that an order of spins or orbitals brings, so the crystal may be unstable against one.", "The values with spin–orbit coupling rest on a further run, with no atom moved and the spins started along c. All the others leave it out.", "The hull is built from a list of measured and predicted phases of these elements, in the same method. Most of those were relaxed by a learned potential and then loosely by DFT, which in a few left the potential's cell as it was.", "In our tests the cohesive energies of 22 transition metals missed by 0.4 eV per atom on average, and a compound carries its elements' errors in proportion.", "The states at the Fermi level are averaged over about 0.1 eV.", "A label such as Co1 counts that element's sites, in the structure's order.", "Our list of phases has no other structure of this formula, so none was compared.", "r²SCAN puts the magnetic metals Cr, Fe and Co too low in energy beside many of their compounds, so one that has been made can seem unstable, most of all where that element is among its competing phases. In our tests, the formation energies of CoSb, Co₂P, Zr₂Co, HfCo₂, FeGe, FeSi and Cr₃Si lay about 0.1 to 0.2 eV per atom above measured ones, but those of Pt's alloys with Cr or Fe (CrPt₃, FePt, FePt₃ and Fe₃Pt) lay about as far below.", "r²SCAN can give a metal moments that are too large, or that the real one lacks, and can choose the wrong order."], "caution": "Some of these results are doubtful; see the notes after them.", "structure": {"cell": {"a": 4.84, "c": 23.833}, "sites": [["La", "3a", 0, 0, 0], ["Ta", "6c", 0, 0, 0.1456], ["Co", "3b", 0, 0, 0.5], ["Co", "6c", 0, 0, 0.331], ["Co", "18h", 0.1654, 0.8346, 0.2463]], "relaxed_in": "r²SCAN", "before_relaxation": {"source": "a guess, made by putting other elements into a known structure and scaling its cell", "space_group": "R-3m", "cell": {"a": 4.858, "c": 23.358}, "sites": [["La", "3a", 0, 0, 0], ["Ta", "6c", 0, 0, 0.1441], ["Co", "3b", 0, 0, 0.5], ["Co", "6c", 0, 0, 0.3335], ["Co", "18h", 0.1645, 0.8355, 0.2467]]}}, "values": {"formation_energy_eV_per_atom": 0.024, "energy_above_hull_meV_per_atom": 105, "cohesive_energy_eV_per_atom": 5.17, "band_gap_eV": 0.0, "states_at_fermi_level_per_eV_per_atom": 0.94, "unenhanced_sommerfeld_coefficient_mJ_per_K2_per_mol_of_atoms": 2.21, "density_g_per_cm3": 10.62, "volume_Å3_per_atom": 13.43, "magnetic_order": "antiferromagnetic", "kind_of_order_is_decided_in_this_method": false, "net_moment_μB_per_formula_unit": 0.0, "formation_energy_with_spin_orbit_eV_per_atom": 0.02, "band_gap_with_spin_orbit_eV": 0.0, "states_at_fermi_level_with_spin_orbit_per_eV_per_atom": 0.95, "dimensions_of_bonding": 3, "is_polar": false, "nearest_neighbours_Å": {"Co–Co": 2.36, "Ta–Co": 2.77, "La–Co": 2.8}, "neighbours": {"La": "18 Co (6 at 2.80 and 12 at 3.19 Å) and 2 Ta at 3.47 Å", "Ta": "12 Co (3 at 2.77, 6 at 2.79 and 3 at 2.84 Å), 3 Ta at 2.97 Å and 1 La at 3.47 Å", "Co1": "6 Co at 2.36 Å and 6 Ta at 2.84 Å [icosahedron]", "Co2": "9 Co (3 at 2.45, 3 at 2.55 and 3 at 2.80 Å) and 3 La at 2.80 Å", "Co3": "7 Co at 2.36 to 2.55 Å, 3 Ta (1 at 2.77 and 2 at 2.79 Å) and 2 La at 3.19 Å [icosahedron]"}, "lowest_mixture_of_other_formulas": [{"formula": "LaCo13", "space_group": "Fm-3c", "share_of_atoms": 0.467, "formation_energy_eV_per_atom": -0.012, "structure_is_from": "the Materials Project"}, {"formula": "TaCo", "space_group": "Pm-3m", "share_of_atoms": 0.333, "formation_energy_eV_per_atom": -0.207, "structure_is_from": "the Materials Project"}, {"formula": "LaCo3", "space_group": "R-3m", "share_of_atoms": 0.2, "formation_energy_eV_per_atom": -0.036, "structure_is_from": "Alexandria"}], "energy_above_that_mixture_meV_per_atom": 105}, "notes_on_the_results": {"notes": ["The formation energy is relative to double hcp La, bcc Ta and ferromagnetic fcc Co (lower in r²SCAN than its usual form).", "The magnetic order is undecided, since the lowest states are too close to rank with confidence.", "In its magnetic order, a distortion shifts atoms by up to 0.04 Å, which is averaged out in the structure that is given."]}, "run_times": {"relaxation_and_ground_state": ["The learned potential PET-OMat, first guess at the structure, which DFT may not use (12 atoms): 8 s on 4 vCPUs (AMD EPYC).", "r²SCAN single point, 9 runs (12 atoms): from 16 s (256 k-points, light settings) to 99 s (256 k-points, spin-polarised, light settings) on 4 vCPUs (Intel Xeon), summing to 7.1 min.", "r²SCAN single point, 11 runs (spin-polarised): from 12 s to 97 s (both of those: 24 atoms, 128 k-points, light settings) on 16 vCPUs, summing to 5.8 min.", "r²SCAN relaxation, 3 runs (spin-polarised): from 16 s (12 atoms, 256 k-points, 6 steps) to 39 s (12 atoms, 256 k-points, 10 steps) on 16 vCPUs, summing to 82 s.", "r²SCAN single point with band energies (24 atoms, 392 k-points, bands at 88 k-points, spin-polarised): 76 s on 16 vCPUs (AMD EPYC).", "r²SCAN single point with density of states (24 atoms, 100 k-points, 800-point k-mesh for the density of states, spin-polarised): 42 s on 16 vCPUs (AMD EPYC).", "r²SCAN+SOC single point with density of states (24 atoms, 100 k-points, 800-point k-mesh for the density of states): 3.0 min on 16 vCPUs (AMD EPYC).", "Together these used 3.7 vCPU-hours."]}}